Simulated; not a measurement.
{"series": "dissociative adsorption, as the crystal changes (reaction: Sb(CH₃)₃(g) → Sb(CH₃)₂* + CH₃*; face: (111)B-2×2; cover of the other sites: none; at two atoms of one trimer (bare As and bare As))", "what_changes": "the crystal", "about": "These values are gathered from the members' own records, and the series may have further members that aren't given here. A pair of members is compared in the methods that have both. The methods disagree on it if two put it in opposite orders, each by more than any stated margin, and it's otherwise too close to tell if one is within that margin. Signs are counted likewise. A percentage is null where the mean size is within the margin. Agreement between methods doesn't show that they're right.", "quantities": [{"quantity": "the barrier from the lowest earlier minimum on the surface to the saddle, in eV", "methods_and_checks": ["Plane-wave PAW DFT on slabs in the DFT code, with no zero-point terms. A learned potential proposed the structures, r²SCAN+rVV10 converged them, and any other method is a single point on those. This sort of step missed our check against measurements. Against 3 measured activation energies of hydrides' and HCl's sticking on Si(001) and Ge(001), with zero-point terms added and the lowest of our mechanisms for each, r²SCAN+rVV10 was off by 0.33 eV on average (98% of their mean size), and too low in each. On the same structures the error was 0.26 eV (77%) in HSE06-D3(BJ), 0.21 eV (62%) in rev-vdW-DF2, 0.19 eV (57%) in RPBE. An apparent activation energy of sticking is only a rough measure of the saddle's energy from the gas. RPBE has no dispersion term, so can put a state that dispersion binds, as it does a large adsorbed molecule, far too high. The methods' agreement is therefore also counted without it."], "members": [{"member": "GaAs", "note": "Its own record lists a doubt. ", "r²SCAN+rVV10": 2.46, "HSE06-D3(BJ)": 2.68, "rev-vdW-DF2": 2.32, "RPBE": 2.42}, {"member": "InAs", "note": "Its own record lists a doubt. ", "r²SCAN+rVV10": 2.43, "HSE06-D3(BJ)": 2.62, "rev-vdW-DF2": 2.51, "RPBE": 2.51}], "agreement": {"margin": 0.03, "all methods but RPBE": {"on_each_member's_sign": {"agree": 2, "disagree": 0}, "on_each_pair's_order": {"agree": 0, "disagree": 1}}, "all methods": {"on_each_member's_sign": {"agree": 2, "disagree": 0}, "on_each_pair's_order": {"agree": 0, "disagree": 1}}, "HSE06-D3(BJ) against r²SCAN+rVV10": {"on_each_member's_sign": {"agree": 2, "disagree": 0}, "on_each_pair's_order": {"agree": 0, "disagree": 0, "too_close_to_tell": 1}, "mean_difference": 0.205, "mean_absolute_difference_as_percent_of_the_mean_size": 8.4, "mean_absolute_difference_in_changes_between_members_as_percent_of_their_mean_size": null}, "rev-vdW-DF2 against r²SCAN+rVV10": {"on_each_member's_sign": {"agree": 2, "disagree": 0}, "on_each_pair's_order": {"agree": 0, "disagree": 0, "too_close_to_tell": 1}, "mean_difference": -0.03, "mean_absolute_difference_as_percent_of_the_mean_size": 4.5, "mean_absolute_difference_in_changes_between_members_as_percent_of_their_mean_size": null}, "RPBE against r²SCAN+rVV10": {"on_each_member's_sign": {"agree": 2, "disagree": 0}, "on_each_pair's_order": {"agree": 0, "disagree": 0, "too_close_to_tell": 1}, "mean_difference": 0.02, "mean_absolute_difference_as_percent_of_the_mean_size": 2.5, "mean_absolute_difference_in_changes_between_members_as_percent_of_their_mean_size": null}}}, {"quantity": "the largest rise on the whole way from the reactants to the products, any desorption included, in eV", "methods_and_checks": ["Plane-wave PAW DFT on slabs in the DFT code, with no zero-point terms. A learned potential proposed the structures, r²SCAN+rVV10 converged them, and any other method is a single point on those. This sort of step missed our check against measurements. Against 3 measured activation energies of hydrides' and HCl's sticking on Si(001) and Ge(001), with zero-point terms added and the lowest of our mechanisms for each, r²SCAN+rVV10 was off by 0.33 eV on average (98% of their mean size), and too low in each. On the same structures the error was 0.26 eV (77%) in HSE06-D3(BJ), 0.21 eV (62%) in rev-vdW-DF2, 0.19 eV (57%) in RPBE. An apparent activation energy of sticking is only a rough measure of the saddle's energy from the gas. RPBE has no dispersion term, so can put a state that dispersion binds, as it does a large adsorbed molecule, far too high. The methods' agreement is therefore also counted without it."], "members": [{"member": "GaAs", "note": "Its own record lists a doubt. ", "r²SCAN+rVV10": 2.46, "HSE06-D3(BJ)": 2.68, "rev-vdW-DF2": 2.32, "RPBE": 2.69}, {"member": "InAs", "note": "Its own record lists a doubt. ", "r²SCAN+rVV10": 2.43, "HSE06-D3(BJ)": 2.62, "rev-vdW-DF2": 2.51, "RPBE": 2.76}], "agreement": {"margin": 0.03, "all methods but RPBE": {"on_each_member's_sign": {"agree": 2, "disagree": 0}, "on_each_pair's_order": {"agree": 0, "disagree": 1}}, "all methods": {"on_each_member's_sign": {"agree": 2, "disagree": 0}, "on_each_pair's_order": {"agree": 0, "disagree": 1}}, "HSE06-D3(BJ) against r²SCAN+rVV10": {"on_each_member's_sign": {"agree": 2, "disagree": 0}, "on_each_pair's_order": {"agree": 0, "disagree": 0, "too_close_to_tell": 1}, "mean_difference": 0.205, "mean_absolute_difference_as_percent_of_the_mean_size": 8.4, "mean_absolute_difference_in_changes_between_members_as_percent_of_their_mean_size": null}, "rev-vdW-DF2 against r²SCAN+rVV10": {"on_each_member's_sign": {"agree": 2, "disagree": 0}, "on_each_pair's_order": {"agree": 0, "disagree": 0, "too_close_to_tell": 1}, "mean_difference": -0.03, "mean_absolute_difference_as_percent_of_the_mean_size": 4.5, "mean_absolute_difference_in_changes_between_members_as_percent_of_their_mean_size": null}, "RPBE against r²SCAN+rVV10": {"on_each_member's_sign": {"agree": 2, "disagree": 0}, "on_each_pair's_order": {"agree": 0, "disagree": 0, "too_close_to_tell": 1}, "mean_difference": 0.28, "mean_absolute_difference_as_percent_of_the_mean_size": 11.5, "mean_absolute_difference_in_changes_between_members_as_percent_of_their_mean_size": null}}}, {"quantity": "the saddle's energy from the gas, in eV", "methods_and_checks": ["Plane-wave PAW DFT on slabs in the DFT code, with no zero-point terms. A learned potential proposed the structures, r²SCAN+rVV10 converged them, and any other method is a single point on those. This sort of step missed our check against measurements. Against 3 measured activation energies of hydrides' and HCl's sticking on Si(001) and Ge(001), with zero-point terms added and the lowest of our mechanisms for each, r²SCAN+rVV10 was off by 0.33 eV on average (98% of their mean size), and too low in each. On the same structures the error was 0.26 eV (77%) in HSE06-D3(BJ), 0.21 eV (62%) in rev-vdW-DF2, 0.19 eV (57%) in RPBE. An apparent activation energy of sticking is only a rough measure of the saddle's energy from the gas. RPBE has no dispersion term, so can put a state that dispersion binds, as it does a large adsorbed molecule, far too high. The methods' agreement is therefore also counted without it."], "members": [{"member": "GaAs", "note": "Its own record lists a doubt. ", "r²SCAN+rVV10": 1.92, "HSE06-D3(BJ)": 1.85, "rev-vdW-DF2": 1.84, "RPBE": 2.69}, {"member": "InAs", "note": "Its own record lists a doubt. ", "r²SCAN+rVV10": 1.85, "HSE06-D3(BJ)": 1.75, "rev-vdW-DF2": 2.0, "RPBE": 2.76}], "agreement": {"margin": 0.03, "all methods but RPBE": {"on_each_member's_sign": {"agree": 2, "disagree": 0}, "on_each_pair's_order": {"agree": 0, "disagree": 1}}, "all methods": {"on_each_member's_sign": {"agree": 2, "disagree": 0}, "on_each_pair's_order": {"agree": 0, "disagree": 1}}, "HSE06-D3(BJ) against r²SCAN+rVV10": {"on_each_member's_sign": {"agree": 2, "disagree": 0}, "on_each_pair's_order": {"agree": 1, "disagree": 0}, "mean_difference": -0.085, "mean_absolute_difference_as_percent_of_the_mean_size": 4.5, "mean_absolute_difference_in_changes_between_members_as_percent_of_their_mean_size": 42.9}, "rev-vdW-DF2 against r²SCAN+rVV10": {"on_each_member's_sign": {"agree": 2, "disagree": 0}, "on_each_pair's_order": {"agree": 0, "disagree": 1}, "mean_difference": 0.035, "mean_absolute_difference_as_percent_of_the_mean_size": 6.1, "mean_absolute_difference_in_changes_between_members_as_percent_of_their_mean_size": 328.6}, "RPBE against r²SCAN+rVV10": {"on_each_member's_sign": {"agree": 2, "disagree": 0}, "on_each_pair's_order": {"agree": 0, "disagree": 1}, "mean_difference": 0.84, "mean_absolute_difference_as_percent_of_the_mean_size": 44.6, "mean_absolute_difference_in_changes_between_members_as_percent_of_their_mean_size": 200.0}}}, {"quantity": "the adsorption energy, in eV", "methods_and_checks": ["Plane-wave PAW DFT on slabs in the DFT code, with no zero-point terms. A learned potential proposed the structures, r²SCAN+rVV10 converged them, and any other method is a single point on those. This sort of step missed our check against measurements. Against 3 measured activation energies of hydrides' and HCl's sticking on Si(001) and Ge(001), with zero-point terms added and the lowest of our mechanisms for each, r²SCAN+rVV10 was off by 0.33 eV on average (98% of their mean size), and too low in each. On the same structures the error was 0.26 eV (77%) in HSE06-D3(BJ), 0.21 eV (62%) in rev-vdW-DF2, 0.19 eV (57%) in RPBE. An apparent activation energy of sticking is only a rough measure of the saddle's energy from the gas. RPBE has no dispersion term, so can put a state that dispersion binds, as it does a large adsorbed molecule, far too high. The methods' agreement is therefore also counted without it."], "members": [{"member": "GaAs", "note": "Its own record lists a doubt. ", "r²SCAN+rVV10": -0.54, "HSE06-D3(BJ)": -0.83, "rev-vdW-DF2": -0.48, "RPBE": 0.27}, {"member": "InAs", "note": "Its own record lists a doubt. ", "r²SCAN+rVV10": -0.58, "HSE06-D3(BJ)": -0.86, "rev-vdW-DF2": -0.51, "RPBE": 0.25}], "agreement": {"margin": 0.03, "all methods but RPBE": {"on_each_member's_sign": {"agree": 2, "disagree": 0}, "on_each_pair's_order": {"agree": 0, "disagree": 0, "too_close_to_tell": 1}}, "all methods": {"on_each_member's_sign": {"agree": 0, "disagree": 2}, "on_each_pair's_order": {"agree": 0, "disagree": 0, "too_close_to_tell": 1}}, "HSE06-D3(BJ) against r²SCAN+rVV10": {"on_each_member's_sign": {"agree": 2, "disagree": 0}, "on_each_pair's_order": {"agree": 0, "disagree": 0, "too_close_to_tell": 1}, "mean_difference": -0.285, "mean_absolute_difference_as_percent_of_the_mean_size": 50.9, "mean_absolute_difference_in_changes_between_members_as_percent_of_their_mean_size": 25.0}, "rev-vdW-DF2 against r²SCAN+rVV10": {"on_each_member's_sign": {"agree": 2, "disagree": 0}, "on_each_pair's_order": {"agree": 0, "disagree": 0, "too_close_to_tell": 1}, "mean_difference": 0.065, "mean_absolute_difference_as_percent_of_the_mean_size": 11.6, "mean_absolute_difference_in_changes_between_members_as_percent_of_their_mean_size": 25.0}, "RPBE against r²SCAN+rVV10": {"on_each_member's_sign": {"agree": 0, "disagree": 2}, "on_each_pair's_order": {"agree": 0, "disagree": 0, "too_close_to_tell": 1}, "mean_difference": 0.82, "mean_absolute_difference_as_percent_of_the_mean_size": 146.4, "mean_absolute_difference_in_changes_between_members_as_percent_of_their_mean_size": 50.0}}}, {"quantity": "the reaction energy, in eV", "methods_and_checks": ["Plane-wave PAW DFT on slabs in the DFT code, with no zero-point terms. A learned potential proposed the structures, r²SCAN+rVV10 converged them, and any other method is a single point on those. This sort of step missed our check against measurements. Against 3 measured activation energies of hydrides' and HCl's sticking on Si(001) and Ge(001), with zero-point terms added and the lowest of our mechanisms for each, r²SCAN+rVV10 was off by 0.33 eV on average (98% of their mean size), and too low in each. On the same structures the error was 0.26 eV (77%) in HSE06-D3(BJ), 0.21 eV (62%) in rev-vdW-DF2, 0.19 eV (57%) in RPBE. An apparent activation energy of sticking is only a rough measure of the saddle's energy from the gas. RPBE has no dispersion term, so can put a state that dispersion binds, as it does a large adsorbed molecule, far too high. The methods' agreement is therefore also counted without it."], "members": [{"member": "GaAs", "note": "Its own record lists a doubt. ", "r²SCAN+rVV10": -0.6, "HSE06-D3(BJ)": -0.97, "rev-vdW-DF2": -0.51, "RPBE": 0.41}, {"member": "InAs", "note": "Its own record lists a doubt. ", "r²SCAN+rVV10": -0.73, "HSE06-D3(BJ)": -1.08, "rev-vdW-DF2": -0.62, "RPBE": 0.28}], "agreement": {"margin": 0.03, "all methods but RPBE": {"on_each_member's_sign": {"agree": 2, "disagree": 0}, "on_each_pair's_order": {"agree": 1, "disagree": 0}}, "all methods": {"on_each_member's_sign": {"agree": 0, "disagree": 2}, "on_each_pair's_order": {"agree": 1, "disagree": 0}}, "HSE06-D3(BJ) against r²SCAN+rVV10": {"on_each_member's_sign": {"agree": 2, "disagree": 0}, "on_each_pair's_order": {"agree": 1, "disagree": 0}, "mean_difference": -0.36, "mean_absolute_difference_as_percent_of_the_mean_size": 54.1, "mean_absolute_difference_in_changes_between_members_as_percent_of_their_mean_size": 15.4}, "rev-vdW-DF2 against r²SCAN+rVV10": {"on_each_member's_sign": {"agree": 2, "disagree": 0}, "on_each_pair's_order": {"agree": 1, "disagree": 0}, "mean_difference": 0.1, "mean_absolute_difference_as_percent_of_the_mean_size": 15.0, "mean_absolute_difference_in_changes_between_members_as_percent_of_their_mean_size": 15.4}, "RPBE against r²SCAN+rVV10": {"on_each_member's_sign": {"agree": 0, "disagree": 2}, "on_each_pair's_order": {"agree": 1, "disagree": 0}, "mean_difference": 1.01, "mean_absolute_difference_as_percent_of_the_mean_size": 151.9, "mean_absolute_difference_in_changes_between_members_as_percent_of_their_mean_size": 0.0}}}]}